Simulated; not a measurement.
{"material": "amorphous Ni₇₆P₂₄", "nominal_atomic_percent": {"Ni": 76.0, "P": 24.0}, "how_its_cells_were_made": "The learned potential PET-MAD-S 1.6 cooled 6 melts of about 100 atoms (starting temperature 1600 to 1800 K) at 17 to 20 K/ps, with its pressure corrected to DFT's, to 45% of their starting temperature, and then to 300 K in a few ps. VASP, in r²SCAN at one k-point, with collinear spin from a ferromagnetic start, then relaxed each glass's atoms and volume at 0 K. So fast a quench leaves more disorder than a real glass has, and the composition may really crystallise or unmix.", "cell": "Number 4 of 6. One cell's values scatter about the glass's.", "atoms_in_the_cell": {"Ni": 76, "P": 24}, "structure": {"method": "A learned potential's quench, relaxed in r²SCAN by VASP.", "cubic_cell_side_angstrom": 10.271, "positions_angstrom": {"Ni": [[7.16, 2.17, 7.58], [6.51, 9.29, 4.23], [9.63, 4.75, 0.59], [0.44, 3.07, 4.84], [0.68, 8.57, 1.73], [8.82, 9.15, 2.82], [7.8, 3.13, 9.98], [0.85, 8.98, 6.99], [2.2, 2.88, 8.76], [10.16, 2.81, 2.12], [3.88, 8.53, 4.09], [9.32, 6.88, 6.41], [4.95, 2.32, 6.23], [0.91, 7.88, 9.64], [0.04, 2.57, 9.97], [7.38, 5.57, 5.11], [1.18, 9.18, 4.21], [8.35, 6.01, 2.82], [7.36, 8.21, 9.95], [3.97, 0.43, 1.94], [9.11, 8.66, 8.3], [3.35, 4.39, 7.07], [4.18, 7.6, 6.29], [2.63, 9.43, 0.29], [3.81, 5.05, 2.88], [1.95, 1.58, 0.67], [3.31, 0.53, 4.46], [4.4, 8.19, 1.7], [10.2, 2.31, 7.49], [1.93, 4.99, 4.71], [10.04, 0.6, 1.34], [0.42, 5.16, 2.8], [0.88, 0.83, 5.66], [9.12, 9.23, 5.34], [7.59, 0.16, 0.94], [1.56, 1.2, 3.05], [5.62, 6.83, 3.9], [8.74, 1.49, 5.49], [3.16, 9.2, 8.09], [1.31, 5.29, 9.3], [5.59, 8.44, 8.18], [5.42, 6.31, 9.58], [3.63, 2.66, 2.19], [3.15, 6.62, 8.25], [7.33, 9.98, 7.18], [8.72, 3.84, 3.85], [5.35, 3.59, 8.6], [4.89, 4.3, 0.7], [10.08, 7.22, 4.03], [6.88, 7.84, 2.03], [7.28, 5.52, 0.65], [6.38, 4.59, 2.85], [4.35, 2.03, 10.22], [6.25, 2.31, 1.5], [0.63, 4.82, 6.95], [7.41, 4.93, 8.46], [9.18, 7.18, 0.95], [6.85, 7.81, 6.12], [3.2, 6.28, 0.58], [8.69, 0.87, 9.14], [3.04, 2.83, 4.72], [2.96, 1.12, 6.93], [5.56, 1.16, 3.68], [9.35, 6.27, 8.88], [5.59, 5.98, 7.2], [1.75, 7.18, 5.7], [2.02, 4.05, 0.93], [8.63, 3.93, 6.43], [6.83, 2.98, 4.83], [5.06, 0.75, 8.19], [4.87, 4.76, 5.17], [5.34, 9.81, 0.04], [4.97, 9.86, 6.09], [0.78, 0.16, 9.12], [2.19, 7.03, 2.91], [8.07, 1.57, 3.0]], "P": [[8.08, 3.63, 1.8], [2.53, 9.29, 2.53], [9.35, 9.22, 0.15], [2.96, 0.84, 9.14], [7.9, 7.61, 4.21], [9.55, 0.25, 7.2], [1.83, 2.93, 6.53], [4.98, 3.21, 3.69], [2.71, 9.35, 5.91], [0.99, 6.36, 1.06], [9.86, 0.58, 3.73], [9.88, 5.26, 5.0], [5.4, 6.21, 1.66], [6.38, 4.07, 6.68], [3.5, 4.6, 9.31], [1.79, 3.46, 3.02], [4.08, 8.04, 9.71], [6.5, 1.42, 9.65], [5.97, 9.84, 2.2], [0.92, 6.91, 7.72], [9.46, 4.06, 8.65], [3.55, 6.41, 4.62], [7.4, 7.11, 8.1], [6.6, 0.91, 5.58]]}}, "density": {"method": "The volume that VASP's r²SCAN gave after the learned potential's quench.", "known_error": "Against 31 measured amorphous metals it was 3% high on average, and its root-mean-square error in a change was 9%.", "g_per_cm3": 7.98}}